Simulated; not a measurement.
{"formula": "Nb6O", "space_group": "C2/m", "property": "surface energy and work function", "of": {"face": "(0 0 1)", "termination": "half a plane of O, with 2 Nb at 1.18 Å beneath it as cut"}, "method": {"name": "r²SCAN on a slab", "program": "dft", "known_error": "In our r²SCAN tests, work functions were 0.2 eV too low on average and up to 0.7 (37 faces of 16 crystals), and five elements' mean surface energies within 21% of measurement; compounds' are untested."}, "notes": ["The surface stress is rough: in our test on one face of a metal, it went from 0.8 to 1.9 N/m with the mesh and the thickness.", "The cut leaves half of one plane on each side, and a face that ends in a whole plane can have very different values.", "The cut breaks 38.0 Nb–Nb (2.89 to 3.29 Å) and 12.7 Nb–O (2.07 to 2.25 Å) bonds per nm², for the two new faces together.", "The slab is bare and stoichiometric. A learned potential (PET-OMat) chose its cut and starting positions, from which r²SCAN relaxed it. A reconstruction may have been missed, and no other thickness was tried."], "structure": {"cell": {"a": 4.896, "b": 9.68, "c": 4.883, "beta": 96.1}, "sites": [["Nb", "4i", 0.2865, 0, 0.7164], ["Nb", "8j", 0.2416, 0.1653, 0.2432], ["O", "2a", 0, 0, 0]], "relaxed_in": "r²SCAN", "starting_structure": "a guess, made by putting other elements into another crystal's structure, and relaxing or resizing it with learned potentials", "slab": {"atoms": 42, "thickness_A": 14.6, "surface_cell": {"a": 5.42, "b": 8.8, "gamma": 96.6}}}, "values": {"surface_energy_J_per_m2": 2.12, "work_function_eV": 4.34, "tensile_surface_stress_averaged_over_directions_N_per_m": 2.7, "outer_atoms_move_out_from_slab_middle_A": {"O": -0.21}}, "ground_state": {"method": "r²SCAN", "program": "dft", "energy_above_hull_meV_per_atom": 12, "magnetic_order": "none"}, "notes_on_the_results": {"notes": ["Another cut of this face gives 2.15 J/m², as the mean of its two sides."]}, "run_times": {"this_property": ["The learned potential PET-OMat, first guess at the structure, which DFT may not use (7 atoms): 7 s on 4 vCPUs (Intel Xeon).", "The learned potential PET-OMat, screening and relaxations of candidate slabs, 3 runs (at most 112 atoms): from 38 s (1 face) to 3.5 min (14 faces) on 16 vCPUs (AMD EPYC), summing to 4.9 min.", "r²SCAN relaxation in a fixed cell, 7 runs (cell with vacuum): from 32 s (21 atoms, 64 k-points, 5 steps) to 4.5 min (56 atoms, 28 k-points, 10 steps) on 16 vCPUs (AMD EPYC), summing to 12 min.", "r²SCAN single point, 13 runs: from 10 s (7 atoms, 2,016 k-points) to 2.8 min (56 atoms, 60 k-points, cell with vacuum) on 16 vCPUs (AMD EPYC), summing to 14 min.", "Together these used 8.2 vCPU-hours.", "These runs were for 7 cuts of its faces together."]}}